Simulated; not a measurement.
{"formula": "Ca2CrVO7", "space_group": "Cm", "property": "refractive index and optical absorption", "method": {"name": "r²SCAN+U by independent particles, moved to HSE06's gap, without excitons, local fields, phonons or spin–orbit coupling", "program": "dft", "known_error": "We have no test on magnets, and in our tests on 54 other crystals with direct gaps over 1.2 eV, it missed the refractive index measured below the gap by 3% on average."}, "notes": ["HSE06 can hold up moments and open a false gap in a compound that is really a metal, as many with one d electron or a mixed valence are.", "The onsets share the error of HSE06's gap. In our tests on 44 magnetic insulators of 3d metals, HSE06 missed the measured gap, mostly an edge of absorption, by 0.7 eV on average, and was usually too wide.", "Coordinates of k are in the reciprocal axes of the conventional cell.", "The remaining notes are on the crystal's structure and ground state.", "r²SCAN+U can choose the wrong magnetic order, or give one to a crystal that really has none."], "caution": "Some of these results are doubtful; see the notes after them.", "structure": {"cell": {"a": 7.193, "b": 9.232, "c": 4.945, "beta": 101.69}, "sites": [["Ca", "4b", 0, 0.1969, 0], ["Cr", "2a", 0.2704, 0, 0.5883], ["V", "2a", 0.7222, 0, 0.4153], ["O", "2a", 0.1197, 0, 0.2867], ["O", "2a", 0.497, 0, 0.5041], ["O", "2a", 0.8852, 0, 0.7145], ["O", "4b", 0.2417, 0.3496, 0.2258], ["O", "4b", 0.2611, 0.1479, 0.7846]], "relaxed_in": "r²SCAN+U (U = 1 eV on Cr and 1 eV on V)", "starting_structure": "a calculated one from the Open Quantum Materials Database"}, "values": {"refractive_index_at_long_wavelengths": 1.92, "electronic_permittivity": 3.7, "refractive_index_at_589_nm": 1.98, "refractive_index_at_589_nm_by_polarisation": {"at 35° from a": 1.94, "along b": 1.99, "at 47° from c": 2.03}, "birefringence_at_long_wavelengths": 0.082, "birefringence_at_589_nm": 0.088, "abbe_number": null, "onset_of_direct_absorption_at_1_per_μm_eV": 3.72, "onset_above_band_gap_eV": 1.44, "onset_of_direct_absorption_at_10_per_μm_eV": 4.02, "direct_absorption_at_589_nm_per_μm": 0, "efficiency_of_an_ideal_solar_cell_0.5_μm_thick_by_direct_absorption_percent": 4.3}, "ground_state": {"method": "r²SCAN+U", "program": "dft", "energy_above_hull_meV_per_atom": 53, "magnetic_order": "ferromagnetic", "kind_of_order_is_decided_in_this_method": false}, "notes_on_the_results": {"notes": ["Every transition is moved up by 1.70 eV, which makes the least direct gap 2.37 eV, as in HSE06. The band gap in HSE06 is 2.27 eV, and without phonons nothing is absorbed between the two.", "The transition across r²SCAN+U's least direct gap, at the zone-boundary point k = (0, 1, 0), is forbidden or nearly so: its Kane energy 2|p|²/m is under 0.01 eV. No transition at that point up to 3.0 eV higher has a mean Kane energy of 1 eV.", "Direct absorption that is under 1 per μm, but can still matter in a thick piece, begins at the least direct gap of 2.37 eV.", "Some polarisation reaches 1 per μm at 2.48 eV, but from 2.76 to 3.64 eV none does, and only at 4.09 eV do they all.", "Up to 9 eV, the mean ε₂, smoothed, has peaks of 1.3 at 4.1 eV, 2.1 at 4.7 eV and 4.7 at 6.3 eV.", "The mean index rises by 0.0428 from 656 to 486 nm, for an Abbe number of 23.0, which doesn't count, since the crystal absorbs at or near those wavelengths.", "Sunlight (AM1.5G) offers 9.4 mA/cm² above the band gap of 2.27 eV, of which a film 500 nm thick on a mirror, with no reflection at its front, absorbs 2.4. With only the radiative loss of a perfect absorber with that gap, a film's efficiency would be 4.3%. That is as uncertain as the absorption near the edge.", "The shift exceeds the gap that it corrects, so the strength of the absorption near the edge is uncertain. Where that absorption is strong, the index is uncertain too, even at long wavelengths. In a magnet one shift for all transitions is crude, and those within an ion's own shell, which colour many such crystals, are missing.", "A weaker band lies below the main absorption, and the onset at 1 per μm may be either's.", "The remaining notes are on the crystal's structure and ground state.", "The magnetic order is undecided, since the lowest states are too close to rank with confidence.", "The gap depends on the order: in r²SCAN+U and on the same k-points, another state, with opposed spins and no net moment, has a gap that is 0.23 eV wider.", "In our tests on oxides of tetravalent or pentavalent Cr, so narrow a gap in r²SCAN with a U was typically a quarter of HSE06's. So it may be several times too narrow, though the only one that we could set against measurement was too wide."]}, "run_times": {"this_property": ["HSE06 single point with band energies (11 atoms, 54 k-points, bands at 3 k-points, spin-polarised): 1.9 min on 16 vCPUs (Intel Xeon).", "r²SCAN+U single point with independent-particle optics, 2 runs (11 atoms, 256 k-points, spin-polarised): 72 s (1 k-point for the optics, 35 empty bands) and 6.1 min (55 empty bands) on 16 vCPUs (AMD EPYC).", "Together these used 2.5 vCPU-hours."]}}